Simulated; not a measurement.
{"formula": "Cr4SnSe8", "space_group": "R-3m", "property": "lattice thermal conductivity", "of": {"temperature_K": 600}, "method": {"name": "the phonons' Boltzmann equation with three-phonon, four-phonon and isotope scattering but none by electrons or spins, and wave-like tunnelling between branches, on forces from r²SCAN", "program": "The DFT code, phono3py 4.13 and FourPhonon 1.3, with our own scripts for the force constants", "known_error": "In our tests near 300 K, some in PBEsol, crystals that were too anharmonic for this method or had imaginary modes came out at 0.3 to 4 times the measured value."}, "notes": ["The crystal is taken as perfectly ordered, and any mixing of its elements on one kind of site, as in a solid solution, would usually lower the conductivity, and greatly if their masses differ widely.", "The forces are those of the antiferromagnetic state that was calculated, at 0 K. Heat that the spins carry is left out, and so is their scattering of phonons. That scattering would lower the lattice's part, above all where the spins are disordered. In r²SCAN the crystal has no gap, or one of under 0.1 eV. Heat that electrons carry, which is most of a good metal's, is left out, and so is their scattering of phonons. In our test, InAs, InSb and black phosphorus, whose calculated gaps are under 0.1 eV, came within 13% of their measured conductivities. Cu, TiC and θ-TaN came within 15% of the lattice's part in published calculations that have that scattering, but W was 4 times as high. Al was about 2 to 3.5 times as high as published even without it. TiN, HfN, TaC and NbC, which were checked for their high values, were 4 to 9 times as high as published lattice parts.", "An element's sites are numbered in the order in which the structure lists them.", "The supercells' electrons are smeared by 0.2 eV, which weakens any anomaly that comes from the Fermi surface.", "Wavevectors q are in the reciprocal axes of the conventional cell.", "The values leave out spin–orbit coupling.", "The remaining notes are on the crystal's structure and ground state.", "Without a U, r²SCAN can turn an insulating sulfide or selenide with moments into a metal, as r²SCAN did GaV₄S₈ in our tests, though most such metals had no gap in HSE06 either.", "r²SCAN can give a metal moments that are too large, or that the real one lacks, and can choose the wrong order."], "caution": "Some of these results are doubtful; see the notes after them.", "values": {"conductivity_W_per_m_K": null}, "structure": {"cell": {"a": 7.252, "c": 19.818}, "sites": [["Cr", "3a", 0, 0, 0], ["Cr", "9e", 0.5, 0, 0], ["Sn", "3b", 0, 0, 0.5], ["Se", "6c", 0, 0, 0.2606], ["Se", "18h", 0.166, 0.834, 0.5949]], "relaxed_in": "r²SCAN", "starting_structure": "a calculated one from the Alexandria database"}, "ground_state": {"method": "r²SCAN", "program": "dft", "energy_above_hull_meV_per_atom": 63, "magnetic_order": "antiferromagnetic", "kind_of_order_is_decided_in_this_method": false}, "notes_on_the_results": {"notes": ["The conductivity isn't settled, since in displacements as large as thermal motion's at 600 K the cubic forces are 32.2% of the harmonic ones, and we trust force constants of the lattice at rest only up to 30%. Its phonons' widths are on average 4.7% of their frequencies. The fitted force constants give no imaginary phonon.", "The solution itself came to 1.13 W/(m K), as a mean over directions. That and the figures below may be far off, and count as no values. In our tests, crystals that were too anharmonic mostly came out at 0.4 to 0.9 times their measured conductivities, but CuI at 4 times. The force constants were fitted to the forces in 46 randomly displaced supercells, without the long-range forces of Born charges, which need a gap.", "By direction, the solution came to 1.45 W/(m K) in the plane of a and b, and 0.49 along c.", "The heat capacity is 1.77 MJ/(m³ K). In displacements as large as classical thermal motion's, the cubic forces are 32% of the harmonic ones. The strongest bonds set that figure, which says little of a loosely held atom. Over all the modes, most of which carry little heat, the phonons' widths are on average 4.7% of their frequencies. Four-phonon collisions make 16% of the scattering of those that carry the heat.", "Half of the heat is carried by phonons below 41 cm⁻¹, and nine tenths below 83, in a spectrum that reaches 265. Half is carried by free paths of over 9.4 nm, in modes that hold 1.7% of the heat capacity. Half is carried by phonons that are faster than 1.8 km/s, and half by those that live longer than 4.7 ps. These medians follow whichever modes still carry the heat, so more scattering can raise them. Those figures are of the mean over directions. In the worst one, half of the heat is carried by modes that hold 0.29% of the heat capacity, and the carriers' velocities have a median component that way of 1.0 km/s, and their lifetimes a median of 8.2 ps. In the best, those are 1.1%, 1.5 km/s and 4.6 ps.", "By frequency, in steps of 20 cm⁻¹ from zero, the shares of the heat are 16, 33, 25, 16, 4, 1 and 1%, with 5% above 140. By branch, counted from the lowest at each wavevector, the first 6 carry 22, 29, 21, 4, 6 and 4%, and the other 33 together 13%.", "These are the 8 modes with the largest shares of the heat on this mesh of 729 wavevectors, each with its number of equivalent wavevectors, its frequency, speed and lifetime, and their joint share: branch 3 at q = (1/9, 0, 0), ×6, 25 cm⁻¹, 4.1 km/s, 16 ps, 5.8%; branch 2 at q = (0, 1/9, 1/3), ×6, 16 cm⁻¹, 1.9 km/s, 52 ps, 3.7%; branch 2 at q = (1/9, 0, 0), ×6, 14 cm⁻¹, 2.4 km/s, 22 ps, 2.9%; branch 3 at q = (1/9, 0, 1/3), ×6, 28 cm⁻¹, 3.3 km/s, 12 ps, 2.4%; branch 1 at q = (1/9, 0, 0), ×6, 13 cm⁻¹, 2.2 km/s, 19 ps, 1.9%; branch 1 at q = (0, 1/9, 1/3), ×6, 14 cm⁻¹, 1.6 km/s, 37 ps, 1.8%; branch 3 at q = (0, 0, 1/3), ×2, 16 cm⁻¹, 2.7 km/s, 28 ps, 1.5%; branch 2 at q = (1/9, 1/9, 1/3), ×12, 27 cm⁻¹, 2.3 km/s, 8.0 ps, 1.3%. The modes nearest Γ also stand for the longer waves that the mesh misses, so their shares, and those of the lowest frequencies, depend on the mesh. The four-phonon rates are sampled at random, so the lifetime and share of a mode that is scattered mostly that way can be far off.", "It would be 18% higher without four-phonon scattering, the same with one isotope of each element, and the same by relaxation times. Tunnelling between modes gives 17% of it, or 0.19 W/(m K), which is left out of the shares of the heat above. Our own correction for the longest sound waves, which phono3py's mesh samples poorly, gives 8% of the conductivity. In grains of 100 nm, whose walls scatter every phonon, it is 0.98 W/(m K), or 87% as much. That includes 0.19 W/(m K) of tunnelling, which was calculated again with the walls' scattering added to the modes' widths. Of the heat in those grains, tunnelling aside, half is carried below 44 cm⁻¹ and nine tenths below 88, and the lowest three branches carry 67%. With tunnelling, the conductivity within such a grain is 1.27 W/(m K) along a, 1.27 along b and 0.40 along c. Tunnelling isn't calculated again for the mean values without four-phonon scattering and with one isotope of each element, but is held at 0.19 W/(m K).", "By the fitted force constants, the lowest optical mode at Γ is 43 cm⁻¹, with 54% of its kinetic energy on Sn, 34% on Se (24% on Se2) and 12% on Cr; and the lowest mode of the waves that double the cell, at q = (0, 0, 3/2), is 26 cm⁻¹, moving the atoms mostly perpendicular to c, with 76% of its kinetic energy on Se (51% on Se2 and 25% on Se1) and 24% on Cr (22% on Cr2). Under 40 cm⁻¹ the fit can be off by tens of cm⁻¹, and can hide a weak instability. A mode can be low because its atoms are heavy, so these shares needn't show which atom is held most loosely.", "At 600 K its phonons are strongly damped. Heat then also shifts their frequencies, which is left out, and can change the value by a third or more.", "A separate calculation of its harmonic spectrum, by frozen waves, found no imaginary mode at its own wavevectors.", "The remaining notes are on the crystal's structure and ground state.", "The magnetic order is undecided, since the lowest states are too close to rank with confidence."]}, "run_times": {"this_property": ["Drawing of randomly displaced supercells: 2 s on 4 vCPUs (Intel Xeon).", "r²SCAN single point, 50 runs (spin-polarised): from 75 s (104 atoms, 2×2×2 k-mesh) to 8.6 min (130 atoms, 18 k-points) on 16 vCPUs, summing to 3.5 h.", "phono3py and FourPhonon, phonon Boltzmann transport with three-phonon scattering and randomly sampled four-phonon processes, after a fit of force constants to given forces (13 atoms, 729 three-phonon q-points): 4.0 min on 16 vCPUs (Intel Xeon).", "Together these used 57 vCPU-hours."]}}